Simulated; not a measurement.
{"formula": "KNbBr6", "space_group": "F-43m", "property": "refractive index and optical absorption", "method": {"name": "r²SCAN+rVV10 by independent particles, moved to HSE06's gap, without excitons, local fields, phonons or spin–orbit coupling", "program": "dft", "known_error": "In our tests on 54 crystals with direct gaps over 1.2 eV, it missed the refractive index measured below the gap by 3% on average, while Abbe numbers were about a quarter too high, and absorption near the edge was often only half the measured."}, "notes": ["The onsets share the error of HSE06's gap. We have no test on such crystals, and in our tests on other compounds of early transition metals HSE06 was usually wider than the measured gap, mostly an edge of absorption, by 0.4 to 1.0 eV.", "The remaining notes are on the crystal's structure and ground state.", "The gap of a halide in r²SCAN+rVV10 is typically 25 to 35% too narrow, by our tests."], "caution": "Some of these results are doubtful; see the notes after them.", "structure": {"cell": {"a": 10.338}, "sites": [["K", "4a", 0, 0, 0], ["Nb", "4c", 0.25, 0.25, 0.25], ["Br", "24g", 0.0058, 0.25, 0.25]], "relaxed_in": "r²SCAN+rVV10", "starting_structure": "a calculated one, made by putting other elements into a structure from the Materials Project or the Crystallography Open Database and relaxing it with the learned potential PET-OMat"}, "values": {"refractive_index_at_long_wavelengths": 2.18, "electronic_permittivity": 4.75, "refractive_index_at_589_nm": 2.57, "abbe_number": null, "onset_of_direct_absorption_at_1_per_μm_eV": 2.27, "onset_above_band_gap_eV": 0.11, "onset_of_direct_absorption_at_10_per_μm_eV": 2.65, "direct_absorption_at_589_nm_per_μm": 0, "efficiency_of_an_ideal_solar_cell_0.5_μm_thick_by_direct_absorption_percent": 16.2}, "ground_state": {"method": "r²SCAN+rVV10", "program": "dft", "energy_above_hull_meV_per_atom": 28, "magnetic_order": "none"}, "notes_on_the_results": {"notes": ["Every transition is moved up by 0.67 eV, which makes the least direct gap 2.18 eV, as in HSE06. That is also its band gap, to within 0.02 eV.", "The transition across r²SCAN+rVV10's least direct gap, at X, is forbidden or nearly so: its Kane energy 2|p|²/m is under 0.01 eV. The first transition at that point whose mean Kane energy is 1 eV or more lies 0.59 eV higher.", "Up to 9 eV, the mean ε₂, smoothed by 0.1 eV, has peaks of 11 at 2.9 eV, 3.6 at 5.9 eV and 2.7 at 7.3 eV.", "The index rises by 0.6917 from 656 to 486 nm, for an Abbe number of 2.3, which doesn't count, since the crystal absorbs at or near those wavelengths.", "Sunlight (AM1.5G) offers 11.3 mA/cm² above the band gap of 2.16 eV, of which a film 500 nm thick on a mirror, with no reflection at its front, absorbs 9.5. With only the radiative loss of a perfect absorber with that gap, a film's efficiency would be 16.2%.", "Spin–orbit coupling, which is left out, narrows the least direct gap by 0.13 eV, and may move the onsets by as much. The absorption at 589 nm could then be much stronger.", "The remaining notes are on the crystal's structure and ground state.", "The crystal's relaxation began in space group R3m with 8 atoms in the primitive cell, and ended within 0.03 Å of the higher symmetry of space group F-43m.", "The crystal lies 28 meV per atom above another structure of this formula, one built by analogy with a form of TlNbBr₆, in space group C2/c."]}, "run_times": {"this_property": ["HSE06 single point (8 atoms, 4×4×4 k-mesh): 6 s on 16 vCPUs (AMD EPYC 9R45).", "r²SCAN+rVV10 single point with independent-particle optics (8 atoms, 4×4×4 k-mesh, 85 bands, k·p interpolation between the k-points): 39 s on 4 vCPUs (AMD EPYC).", "r²SCAN+rVV10 single point with independent-particle optics (8 atoms, 4×4×4 k-mesh, 1 k-point for the optics, 22 empty bands): 23 s on 4 vCPUs (AMD EPYC).", "Together these used 5.7 vCPU-minutes."]}}